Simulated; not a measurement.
{"property": "core-level binding energies and their shifts (XPS)", "surface": "α-cristobalite SiO₂(101) with 4.9 Si–CH₃ per nm²", "species": "CO2 (carbon dioxide), after a reaction on the surface. It has become C2H3O2 (with CH3 from the slab, bonded to the surface's Si). Within the slab 1 Si–C bond opened.", "structure_from": "r²SCAN+rVV10 in our DFT code relaxed it, after a search with a learned potential. That search was for the whole adsorbate and met this product on the way, so other products may lie lower, and the barrier to it wasn't calculated. In that functional it lies at -0.89 eV from the clean slab and the free adsorbate.", "series": ["Core levels of the products of the adsorption of oxidants on α-cristobalite SiO₂(101) with 4.9 Si–CH₃ per nm², changing the oxidant", "Core levels of the products of the adsorption of CO2 on α-cristobalite SiO₂(101), changing how the surface is ended"], "slab": "The slab was cut from the bulk crystal, with two sheets of tetrahedra. Its lowest layers are held at the bulk's places, and their cut bonds are capped with H. Its top was annealed with the learned potential PET-MAD-S 1.6, and r²SCAN+rVV10 then chose among several forms. Here its cell has 58 O, 32 Si, 32 H and 9 C in all, on 1.63 nm², which makes 0.61 of the added species per nm².", "definition": "A binding energy is the energy that takes one electron out of that atom's core shell, with the other electrons relaxed and the nuclei held, as in the main line of an X-ray photoelectron spectrum (XPS). It counts from the clean face's vacuum level, with the substrate's own lines held where they are on the clean face, as spectra are aligned in practice. A measured spectrum counts from the sample's Fermi level, and so lies several eV lower, so it's the distances between the lines here, the substrate's included, that compare with one. A shift is this line less the other, so that a positive one is a higher binding energy. Its initial-state part is the change in the depth of the shell's Kohn–Sham level without a hole, and its final-state part is the rest, which is negative where the hole is better screened. Satellites, multiplets and vibrations are left out.", "method": "Plane-wave PAW DFT in VASP 6.6.1, in r²SCAN, HSE06 and PBEsol, all on that one structure, with a cutoff of 450 eV, real-space projectors, Gaussian smearing of 0.05 eV, the Γ point, and the Coulomb kernel cut off across the vacuum. The PAW files are O, Si_GW, H and C. Each energy is the difference of two self-consistent total energies, with and without the hole (ΔSCF). The hole is spherical and has no spin, and the rest of the core is frozen. The runs have no spin. The electron leaves the slab. Our own classical correction turns the thin slab, with a hole in every cell, into a thick solid with one hole. It treats the hole as a charge in a layered dielectric (after Komsa and Pasquarello, Phys. Rev. Lett. 110, 095505, 2013), whose permittivity is the slab's own answer to a field in r²SCAN. With a hole the bands' fillings are held, with few or no empty bands, so VASP's warnings of too few bands and of their order are expected. The energy is minimised until a step gains under 3 meV, or for at most 16 steps (twice, if those still gain over 30), in PBEsol from the ground state's orbitals, and then in each other functional from the last one's. That aims at the state which grows out of the ground state, though where the hole pulls an empty level down, electrons can drift into it. Charges are Bader's, from critic2, and count the hole's own. They're only a rough guide to a shift, since a hole makes its atom's basin swell, and the border between two atoms of one element moves easily. So a species' gain of Bader electrons overstates what the hole draws from the slab, most of all where its atom is bonded to the surface. A bond here is a distance within about 0.4 Å of the sum of two covalent radii.", "scale": "The calculation gives only differences, so each functional is made to match one measured line of each element, which no shift depends on: O 1s at 539.9 eV in H2O gas (as given by Ozaki et al., 2016); C 1s at 290.84 eV in CH4 gas (as given by Wang and Chong, 2025); Si 2p3/2 at 107.1 eV in SiH4 gas (our estimate from the 107.3 eV that Ozaki et al., 2016 give for Si 2p, which we take for the doublet's centre).", "known_errors": "Our lab check was on OH, water and small molecules on oxides, half of them on TiO₂. r²SCAN missed 14 measured shifts between two lines of one element in one sample by 0.30 eV on average, or 11% of their mean size (HSE06 by 0.31 eV and PBEsol by 0.29 eV), and by 1.1 at most, and had the right sign in 14 of the 14 of 0.2 eV or more. It missed 4 distances between lines of unlike elements by 0.34 eV on average, or 0.16% (HSE06 by 0.26 eV and PBEsol by 0.53 eV), and by 0.5 at most. That met our own marks. It had no case like this one, with such a species on this sort of substrate, so these values' errors may be larger. On the molecules by which we chose the PAW files, r²SCAN's shifts differed on average from those of all-electron PySCF, whose whole core relaxes, by 0.03 eV for O (2%; 8 molecules; 0.05 eV in the final-state part alone), 0.05 eV for C (1%; 10 molecules; 0.03 eV in the final-state part alone) and 0.18 eV for Si (7%; 6 molecules; 0.11 eV in the final-state part alone). In tests on a few insulators and semiconductors, a line moved by 0.03 eV on average and 0.16 at most with the holes twice as far apart, at the same coverage (21 holes, in PBEsol); by 0.03 eV on average and 0.10 at most with a thicker slab (9 holes, in PBEsol); by 0.01 eV on average and 0.08 at most with a finer k-mesh (15 holes, in PBEsol); by 0.03 eV on average and 0.13 at most with a cutoff of 600 eV and exact projectors (9 holes, in r²SCAN). Between our thin slabs of one compound, the distance of the substrate's own lines from each other varies by up to about 0.4 eV (0.7 in SrTiO₃). No shift of a surface species from a free molecule was checked against measurements, and such a one also has the error of the face's vacuum level. The lines are for this coverage, and include the field of the species in the other cells. In three PBEsol tests outside metals, a quarter of the coverage moved a line by 0.14 to 0.37 eV, or 14 to 27% of the species' change to the vacuum level. A line also depends on its structure: bonds 0.02 Å shorter moved one molecule's Hf 4f by 0.22 eV.", "substrate": {"about": "Its own lines are of a hole on one atom near the clean slab's middle, which is only 4 Å under its outermost atoms, moved by their initial-state shifts to the mean of that element's atoms there.", "binding_energy_eV": {"Si 2p3/2": {"r²SCAN": 107.46, "HSE06": 107.46, "PBEsol": 107.22}, "O 1s": {"r²SCAN": 536.82, "HSE06": 536.75, "PBEsol": 536.8}}, "electronic_permittivity_in_the_slab's_middle_in_r²SCAN": 2.2, "change_of_the_vacuum_level_from_the_clean_face's_in_r²SCAN_eV": -0.03}, "lines": [{"line": "O 1s", "atom": "O1", "which_is": "O in CO2, bonded to C, and to Si of the surface", "atoms_like_it_with_itself": 1, "bond_lengths_ang": {"C": [1.36], "surface Si": [1.67]}, "height_over_the_clean_face's_outermost_heavy_atom_ang": -0.7, "binding_energy_eV": {"r²SCAN": 537.96, "HSE06": 537.94, "PBEsol": 537.93}, "shifts": [{"from": "the substrate's own line", "eV": {"r²SCAN": 1.14, "HSE06": 1.19, "PBEsol": 1.13}, "initial-state_part_in_r²SCAN_eV": 1.12, "final-state_part_in_r²SCAN_eV": 0.02}, {"from": "free CO2's O bonded to C", "eV": {"r²SCAN": -3.48, "HSE06": -3.48, "PBEsol": -3.49}, "initial-state_part_in_r²SCAN_eV": -1.48, "final-state_part_in_r²SCAN_eV": -2.0}], "in_r²SCAN": {"bader_charge_without_and_with_the_hole_e": [-1.39, -0.8], "species'_gain_of_bader_electrons_with_the_hole": 0.38, "correction_for_the_hole's_images_already_included_eV": 2.03}}, {"line": "C 1s", "atom": "C2", "which_is": "C in CO2, bonded to 2 O, and to C of the surface", "atoms_like_it_with_itself": 1, "bond_lengths_ang": {"O": [1.2, 1.36], "surface C": [1.5]}, "height_over_the_clean_face's_outermost_heavy_atom_ang": 0.3, "doubt": "Its energy was slow to settle, probably as electrons drifted into a level that the hole pulls down. So every functional's value may include some or all of that transfer, and a measured line may be split, or lie higher. ", "binding_energy_eV": {"r²SCAN": 294.09, "HSE06": 294.31, "PBEsol": 293.9}, "shifts": [{"from": "free CO2's C bonded to 2 O", "eV": {"r²SCAN": -3.54, "HSE06": -3.6, "PBEsol": -3.47}, "initial-state_part_in_r²SCAN_eV": -1.31, "final-state_part_in_r²SCAN_eV": -2.23}], "in_r²SCAN": {"bader_charge_without_and_with_the_hole_e": [1.58, 0.48], "species'_gain_of_bader_electrons_with_the_hole": 0.68, "correction_for_the_hole's_images_already_included_eV": 2.1}}, {"line": "O 1s", "atom": "O3", "which_is": "O in CO2, bonded to C", "atoms_like_it_with_itself": 1, "bond_lengths_ang": {"C": [1.2]}, "height_over_the_clean_face's_outermost_heavy_atom_ang": 0.2, "binding_energy_eV": {"r²SCAN": 537.03, "HSE06": 537.01, "PBEsol": 537.02}, "shifts": [{"from": "the substrate's own line", "eV": {"r²SCAN": 0.21, "HSE06": 0.26, "PBEsol": 0.22}, "initial-state_part_in_r²SCAN_eV": 0.04, "final-state_part_in_r²SCAN_eV": 0.17}, {"from": "free CO2's O bonded to C", "eV": {"r²SCAN": -4.41, "HSE06": -4.41, "PBEsol": -4.4}, "initial-state_part_in_r²SCAN_eV": -2.56, "final-state_part_in_r²SCAN_eV": -1.85}], "in_r²SCAN": {"bader_charge_without_and_with_the_hole_e": [-1.19, -0.66], "species'_gain_of_bader_electrons_with_the_hole": 0.4, "correction_for_the_hole's_images_already_included_eV": 2.1}}, {"line": "Si 2p3/2", "atom": "Si4", "which_is": "surface Si bonded to 3 O, and to O of the species", "atoms_like_it_with_itself": 1, "bond_lengths_ang": {"O": [1.6, 1.6, 1.61], "species O": [1.67]}, "height_over_the_clean_face's_outermost_heavy_atom_ang": -2.3, "binding_energy_eV": {"r²SCAN": 107.84, "HSE06": 107.86, "PBEsol": 107.59}, "shifts": [{"from": "the substrate's own line", "eV": {"r²SCAN": 0.38, "HSE06": 0.4, "PBEsol": 0.37}, "initial-state_part_in_r²SCAN_eV": 0.34, "final-state_part_in_r²SCAN_eV": 0.04}], "in_r²SCAN": {"bader_charge_without_and_with_the_hole_e": [3.23, 3.49], "correction_for_the_hole's_images_already_included_eV": 1.93}}, {"line": "C 1s", "atom": "C5", "which_is": "surface C bonded to 3 H, and to C of the species", "atoms_like_it_with_itself": 1, "bond_lengths_ang": {"H": [1.09, 1.09, 1.09], "species C": [1.5]}, "height_over_the_clean_face's_outermost_heavy_atom_ang": 1.6, "binding_energy_eV": {"r²SCAN": 290.59, "HSE06": 290.62, "PBEsol": 290.53}, "in_r²SCAN": {"bader_charge_without_and_with_the_hole_e": [0.12, -1.12], "correction_for_the_hole's_images_already_included_eV": 2.23}}], "agreement_of_the_functionals": {"shifts_whose_sign_they_agree_on": 6, "shifts_whose_sign_they_disagree_on": 0, "their_mean_span": "0.05 eV, or 2% of the shifts' mean size"}, "clean_face's_top_atoms'_binding_energies_in_r²SCAN_eV": ["C bonded to 3 H and Si, 0.0 Å deep: 289.29", "Si bonded to 3 O and C, 1.7 Å deep: 107.06", "O bonded to 2 Si, 1.7 Å deep: 536.93", "Si bonded to 4 O, 2.8 Å deep: 107.51", "C bonded to 3 H and Si, 0.5 Å deep: 289.20", "Si bonded to 3 O and C, 2.2 Å deep: 107.03", "O bonded to 2 Si, 2.4 Å deep: 536.92", "O bonded to 2 Si, 2.8 Å deep: 536.84"], "structure": {"about": "In Å, with z along the outward normal. The atoms with lines are numbered, and the rest of the species and the slab's nearest atoms follow.", "cell_ang": [[12.857, 0.0, 0.0], [-2.052, 12.692, 0.0], [0.0, 0.0, 22.0]], "atoms": ["O1 0.00 0.00 0.00", "C2 -0.50 -0.69 1.06", "O3 -1.00 -1.78 0.94", "Si4 -0.04 -0.62 -1.55", "C5 -0.37 0.07 2.34", "H -0.67 -0.55 3.17", "H 0.66 0.42 2.46", "H -1.00 0.96 2.29", "O 0.61 0.52 -2.47", "O -1.54 -0.95 -2.01", "O 0.87 -1.95 -1.61", "H 2.67 -0.05 0.81", "H -0.83 2.80 0.69", "Si 0.73 -3.51 -2.05", "Si -3.01 -0.29 -2.03", "Si 1.34 1.97 -2.50", "O -0.22 -4.28 -1.01", "H -1.86 -4.93 1.43", "O -2.86 1.25 -1.58", "H 0.88 3.12 1.00", "O 2.56 2.02 -1.44", "O 0.06 -3.62 -3.51"]}, "run_times": ["the ground state of a slab in VASP, in PBEsol and then r²SCAN and then HSE06, with its answer to a field (131 atoms): 824 s on 16 vCPUs (Intel Xeon).", "a core hole of a slab in VASP, in PBEsol and then r²SCAN and then HSE06, 5 runs (131 atoms): 581 to 1,062 s each on 16 vCPUs (AMD EPYC)."]}